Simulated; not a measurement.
{"formula": "Au5Al3", "space_group": "Cm", "property": "Mössbauer parameters", "of": {"nucleus": "197Au"}, "method": {"name": "r²SCAN", "program": "dft", "known_error": "Those of linear gold(I) were 11 to 38% too small, and those of square-planar gold(III) up to 1.9 mm/s off, most of all where the measured one is near zero."}, "notes": ["Spin–orbit coupling is left out, which can move the gradients at and beside Au. In our tests it moved some heavy elements' by next to nothing, and Bi's in Bi₂Se₃ by over half.", "Where the asymmetry is near 1, the signs and Vzz's axis say little.", "The line was fitted to shifts from −1.47 to +2.45 mm/s, so one outside that range may be further off."], "caution": "The crystal's structure or ground state is in some doubt; see the notes after the results.", "values": {"sites": {"Au1": {"isomer_shift_mm_per_s": null, "quadrupole_splitting_mm_per_s": -1.94, "Vzz_1e21_V_per_m2": -18.2, "asymmetry": 0.19, "Vzz_axis": "at 16° to its shortest bond (to Al)"}, "Au2": {"isomer_shift_mm_per_s": null, "quadrupole_splitting_mm_per_s": -1.4, "Vzz_1e21_V_per_m2": -12.2, "asymmetry": 0.7, "Vzz_axis": "along b"}, "Au3": {"isomer_shift_mm_per_s": null, "quadrupole_splitting_mm_per_s": 1.71, "Vzz_1e21_V_per_m2": 14.2, "asymmetry": 0.92, "Vzz_axis": "at 70° to its shortest bond (to Al)"}, "Au4": {"isomer_shift_mm_per_s": null, "quadrupole_splitting_mm_per_s": -1.86, "Vzz_1e21_V_per_m2": -16.6, "asymmetry": 0.58, "Vzz_axis": "towards a neighbouring Au"}, "Au5": {"isomer_shift_mm_per_s": null, "quadrupole_splitting_mm_per_s": 1.94, "Vzz_1e21_V_per_m2": 17.4, "asymmetry": 0.56, "Vzz_axis": "at 59° to its shortest bond (to Al)"}, "Au6": {"isomer_shift_mm_per_s": null, "quadrupole_splitting_mm_per_s": 1.97, "Vzz_1e21_V_per_m2": 16.7, "asymmetry": 0.82, "Vzz_axis": "at 73° to its shortest bond (to Al)"}}}, "structure": {"cell": {"a": 6.661, "b": 12.664, "c": 7.048, "beta": 108.56}, "sites": [["Au", "2a", 0.0586, 0, 0.0205], ["Au", "2a", 0.5, 0, 0], ["Au", "4b", 0.1104, 0.1106, 0.39], ["Au", "4b", 0.1331, 0.3887, 0.6766], ["Au", "4b", 0.2279, 0.1767, 0.8193], ["Au", "4b", 0.5014, 0.1844, 0.2392], ["Al", "2a", -0.0159, 0, 0.6493], ["Al", "2a", 0.4353, 0, 0.3536], ["Al", "4b", 0.2855, 0.3506, 0.0583], ["Al", "4b", 0.3701, 0.2724, 0.5378]], "relaxed_in": "r²SCAN", "starting_structure": "a calculated one from the Alexandria database"}, "ground_state": {"method": "r²SCAN", "program": "dft", "energy_above_hull_meV_per_atom": 54, "magnetic_order": "none"}, "notes_on_the_results": {"notes": ["The parameters are for atoms at rest. Velocities are for the γ ray of 77.3 keV. The splitting has the sign of eQVzz, for the ground level's tabulated quadrupole moment Q of +547 mb (Stone, IAEA, INDC(NDS)-0833, 2021). A site's number counts its element's sites in the structure's order.", "At Au1 the isomer shift comes out as +3.39 mm/s.", "At Au2 the isomer shift comes out as +1.89 mm/s.", "At Au3 the isomer shift comes out as +2.95 mm/s.", "At Au4 the isomer shift comes out as +3.33 mm/s.", "At Au5 the isomer shift comes out as +2.13 mm/s.", "At Au6 the isomer shift comes out as +3.37 mm/s.", "By Löwdin's projections in the DFT code, Au1's d orbitals hold 9.65 electrons, and dxy + dx²−y² − (dxz + dyz)/2 − dz² is +0.04, with z along the axis of Vzz; Au5's d orbitals hold 9.67 electrons, and dxy + dx²−y² − (dxz + dyz)/2 − dz² is −0.05, with z along the axis of Vzz; Au6's d orbitals hold 9.62 electrons, and dxy + dx²−y² − (dxz + dyz)/2 − dz² is −0.02, with z along the axis of Vzz. These counts move charge from anions to cations, so they compare only between sites with like neighbours, and to about 0.03 electron. A positive imbalance makes Vzz more positive, but uneven p orbitals, which aren't counted, often outweigh it.", "The isomer shift is against a source in Pt, from the density at the nucleus by a straight line that is fitted to the measured shifts of 12 sites. It misses those by nearly a fifth of their range, so the shift isn't given as a value.", "The remaining notes are on the crystal's structure and ground state.", "The crystal's relaxation moved far from the starting structure.", "Another structure of this formula, one from Alexandria in space group P4/mmm, lies 7 meV per atom below the crystal."]}, "run_times": {"this_property": ["r²SCAN single point with electric field gradients (16 atoms, 768 k-points): 1.9 min on 16 vCPUs (Intel Xeon).", "r²SCAN single point with electric field gradients on a coarser k-mesh as a check (16 atoms, 320 k-points): 3.8 min on 4 vCPUs (Intel Xeon).", "r²SCAN single point (16 atoms, 320 k-points): 56 s on 16 vCPUs (Intel Xeon).", "Together these used 60 vCPU-minutes."]}}